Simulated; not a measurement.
{"formula": "RbTlSe3", "space_group": "Cmc2_1", "property": "relaxed structure and formation energy", "method": {"name": "r²SCAN+rVV10", "program": "our DFT code"}, "notes": ["A learned potential took the relaxation's first steps, and DFT finished it. No distortion of lower symmetry was looked for, except any that an order of spins or orbitals brings, so the crystal may be unstable against one.", "The values with spin–orbit coupling rest on a further run, with no atom moved. All the others leave it out. In our tests on six compounds, our DFT code and VASP differed by 0.01 eV per atom on average in the coupling's effect on the formation energy.", "The hull is built from a list of measured and predicted phases of these elements, in the same method. Most of those were relaxed by a learned potential and then loosely by DFT, which in a few left the potential's cell as it was.", "Without spin–orbit coupling, which lowers free atoms of Tl, Pb, Bi and Po, the cohesive energy is too high.", "A label such as Se1 counts that element's sites, in the structure's order.", "The formation energy is relative to bcc Rb, hcp Tl and trigonal Se.", "Without spin–orbit coupling, a narrow gap in r²SCAN+rVV10 of a compound of Sb, Te, Hg or Tl can be too wide as well as too narrow."], "values": {"formation_energy_eV_per_atom": -0.613, "energy_above_hull_meV_per_atom": 39, "cohesive_energy_eV_per_atom": 2.87, "band_gap_eV": 0.79, "gap_is_direct": true, "least_direct_gap_eV": 0.79, "density_g_per_cm3": 5.65, "volume_Å3_per_atom": 30.96, "magnetic_order": "none", "formation_energy_with_spin_orbit_eV_per_atom": -0.585, "band_gap_with_spin_orbit_eV": 0.77, "least_direct_gap_with_spin_orbit_eV": 0.78, "dimensions_of_bonding": 3, "is_polar": true, "nearest_neighbours_Å": {"Se–Se": 2.39, "Tl–Se": 3.23, "Rb–Se": 3.45}, "neighbours": {"Rb": "8 Se (7 at 3.45 to 3.49 and 1 at 3.97 Å) and 1 Tl at 3.87 Å [2 more Se at 4.25 Å]", "Tl": "8 Se at 3.23 to 3.62 Å and 1 Rb at 3.87 Å [2 more Se at 4.28 Å]", "Se1": "2 Se at 2.39 Å (102° apart), 2 Tl at 3.37 and 3.62 Å and 2 Rb at 3.48 and 3.97 Å", "Se2": "1 Se at 2.39 Å, 3 Tl (1 at 3.23, 1 at 3.51 and 1 at 3.58 Å) and 3 Rb (1 at 3.45, 1 at 3.46 and 1 at 3.49 Å)"}, "lowest_mixture_of_other_formulas": [{"formula": "RbTlSe2", "space_group": "I4/mcm", "share_of_atoms": 0.8, "formation_energy_eV_per_atom": -0.816, "structure_is_by_analogy": true}, {"formula": "Se", "share_of_atoms": 0.2}], "energy_above_that_mixture_meV_per_atom": 39}, "structure": {"cell": {"a": 7.549, "b": 10.608, "c": 7.731}, "sites": [["Rb", "4a", 0, 0.0711, 0], ["Tl", "4a", 0, 0.4001, 0.217], ["Se", "4a", 0, 0.2848, 0.658], ["Se", "8b", 0.2451, 0.3265, 0.8444]], "relaxed_in": "r²SCAN+rVV10", "before_relaxation": {"source": "a calculated one, made by putting other elements into a structure from the Materials Project or the Crystallography Open Database and relaxing it with the learned potential PET-OMat", "space_group": "Cmc2_1", "cell": {"a": 7.726, "b": 10.896, "c": 7.933}, "sites": [["Rb", "4a", 0, 0.0715, 0], ["Tl", "4a", 0, 0.398, 0.2033], ["Se", "4a", 0, 0.2896, 0.6615], ["Se", "8b", 0.2454, 0.3218, 0.8444]]}}, "notes_on_the_results": {"notes": ["Through its 8 Se, Tl shares faces with 2 Tl, and corners with 8 Tl. That count leaves out Rb.", "Another structure of this formula, one from Alexandria in space group P1, lies 14 meV per atom above the crystal.", "No moments survive from a start with parallel spins.", "The band gap is direct, at the zone-boundary point k = (0, 1, 0). Here k is in the reciprocal axes of the conventional cell."], "on_the_method": {"known_error": "On compounds with a large volume per atom in our tests, it missed measured formation enthalpies by 0.06 eV per atom and volumes by 1.7% on average. Its competing phases and elements may have used any of our builds. Put on one zero, their energies agreed within 0.13 meV per atom in nine of ten, but about one magnetic run in fifty ended in another state."}}, "run_times": {"relaxation_and_ground_state": ["The learned potential PET-MAD, first guess at the structure, which DFT may not use (10 atoms): 16 s on 4 vCPUs (AMD EPYC).", "Our DFT code, r²SCAN+rVV10 single point, 3 runs (10 atoms): from 18 s (48 k-points) to 30 s (128 k-points) on 4 vCPUs (Intel Xeon), summing to 72 s.", "Our DFT code, r²SCAN+rVV10 relaxation (10 atoms, 60 k-points, 7 steps): 15 s on 16 vCPUs (Intel Xeon).", "Our DFT code, r²SCAN+rVV10 single point with band energies (10 atoms, 72 k-points, bands at 76 k-points): 20 s on 16 vCPUs (Intel Xeon).", "Our DFT code, r²SCAN+rVV10 single point with band energies (10 atoms, 72 k-points, bands at 13 k-points): 29 s on 4 vCPUs (Intel Xeon).", "Our DFT code, r²SCAN+rVV10+SOC single point with band energies (10 atoms, 48 k-points, bands at 14 k-points): 26 s on 16 vCPUs (Intel Xeon).", "Together these used 24 vCPU-minutes."]}}